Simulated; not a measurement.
{"formula": "Rb8ZrMo6O24", "space_group": "C2/m", "property": "relaxed structure and formation energy", "method": {"name": "r²SCAN", "program": "dft", "known_error": "On oxides and halides in our tests, it missed measured formation enthalpies by 0.07 eV per atom and volumes by 1% on average. Its competing phases and elements may have used any of our builds. Put on one zero, their energies agreed within 0.13 meV per atom in nine of ten, but about one magnetic run in fifty ended in another state."}, "notes": ["A learned potential took the relaxation's first steps, and DFT finished it. No distortion of lower symmetry was looked for, except any that an order of spins or orbitals brings, so the crystal may be unstable against one.", "The hull is built from a list of measured and predicted phases of these elements, in the same method. Most of those were relaxed by a learned potential and then loosely by DFT, which in a few left the potential's cell as it was.", "In our tests the cohesive energies of 22 transition metals missed by 0.4 eV per atom on average, and a compound carries its elements' errors in proportion.", "A label such as Rb1 counts that element's sites, in the structure's order.", "The formation energy is relative to bcc Rb, ω-Zr (lower in r²SCAN than its usual form), bcc Mo and O₂ molecules.", "Our list of phases has no other structure of this formula, so none was compared.", "In a wide-gap oxide of Ti, V, Nb, Ta, Mo or W, the gap in r²SCAN is typically 0 to 15% below the measured edge of absorption, by our tests."], "structure": {"cell": {"a": 9.975, "b": 18.898, "c": 7.962, "beta": 107.74}, "sites": [["Rb", "4g", 0, 0.3379, 0], ["Rb", "4i", 0.21, 0, 0.1547], ["Rb", "8j", 0.1899, 0.3258, 0.6052], ["Zr", "2c", 0, 0, 0.5], ["Mo", "4i", 0.3906, 0, 0.7098], ["Mo", "8j", 0.1005, 0.157, 0.7939], ["O", "4i", 0.219, 0, 0.535], ["O", "4i", 0.352, 0, 0.9086], ["O", "8j", 0.0087, 0.2311, 0.2685], ["O", "8j", 0.0089, 0.4254, 0.3044], ["O", "8j", 0.0075, 0.076, 0.6939], ["O", "8j", 0.1686, 0.1483, 0.0239], ["O", "8j", 0.2402, 0.1709, 0.7103]], "relaxed_in": "r²SCAN", "before_relaxation": {"source": "a calculated one from the Materials Project", "space_group": "C2/m", "cell": {"a": 10.193, "b": 19.269, "c": 8.076, "beta": 107.81}, "sites": [["Rb", "4g", 0, 0.3365, 0], ["Rb", "4i", 0.208, 0, 0.1501], ["Rb", "8j", 0.1904, 0.327, 0.6057], ["Zr", "2c", 0, 0, 0.5], ["Mo", "4i", 0.3886, 0, 0.7062], ["Mo", "8j", 0.1008, 0.1573, 0.7917], ["O", "4i", 0.2174, 0, 0.5301], ["O", "4i", 0.3501, 0, 0.9052], ["O", "8j", 0.0087, 0.2309, 0.272], ["O", "8j", 0.01, 0.4256, 0.3048], ["O", "8j", 0.0113, 0.0753, 0.6946], ["O", "8j", 0.1686, 0.1505, 0.0229], ["O", "8j", 0.2401, 0.172, 0.709]]}}, "values": {"formation_energy_eV_per_atom": -2.378, "energy_above_hull_meV_per_atom": 0, "cohesive_energy_eV_per_atom": 5.29, "band_gap_eV": 4.39, "gap_is_direct": false, "least_direct_gap_eV": 4.4, "density_g_per_cm3": 4.03, "volume_Å3_per_atom": 18.33, "magnetic_order": "none", "dimensions_of_bonding": 3, "is_polar": false, "nearest_neighbours_Å": {"Mo–O": 1.74, "Zr–O": 2.09, "Rb–O": 2.75}, "neighbours": {"Rb1": "10 O (6 at 2.90 to 2.92 and 4 at 3.38 Å) [2 more O at 3.94 Å]", "Rb2": "8 O at 2.75 to 3.18 Å", "Rb3": "10 O at 2.80 to 3.68 Å and 3 Rb (1 at 3.65, 1 at 3.70 and 1 at 3.79 Å)", "Zr": "6 O (4 at 2.09 and 2 at 2.12 Å) [ZrO₆ octahedron, angles 84 to 96°]", "Mo1 and Mo2": "4 O at 1.74 to 1.85 Å [MoO₄ tetrahedron, angles 106 to 112°]", "O1": "1 Mo at 1.85 Å, 1 Zr at 2.12 Å (Mo–O–Zr 141°) and 3 Rb (1 at 3.00 and 2 at 3.68 Å)", "O2": "1 Mo at 1.74 Å and 3 Rb (1 at 2.75 and 2 at 3.38 Å)", "O3 and O4": "1 Mo at 1.75 Å and 4 Rb at 2.91 to 3.27 Å", "O5": "1 Mo at 1.84 Å, 1 Zr at 2.09 Å (Mo–O–Zr 142°) and 2 Rb at 3.13 and 3.55 Å", "O6": "1 Mo at 1.76 Å and 3 Rb (1 at 2.90, 1 at 2.97 and 1 at 3.38 Å)", "O7": "1 Mo at 1.74 Å and 3 Rb (1 at 2.80, 1 at 2.90 and 1 at 3.04 Å)"}, "shortest_distances_of_other_pairs_Å": {"Zr–Mo": 3.72, "Rb–Mo": 3.75, "Rb–Zr": 3.93}, "lowest_mixture_of_other_formulas": [{"formula": "Rb2Mo2O7", "space_group": "P-1", "share_of_atoms": 0.564, "formation_energy_eV_per_atom": -2.245, "structure_is_by_analogy": true}, {"formula": "Rb2MoO4", "space_group": "C2/m", "share_of_atoms": 0.359, "formation_energy_eV_per_atom": -2.275, "structure_is_from": "the Materials Project"}, {"formula": "ZrO2", "space_group": "P2_1/c", "share_of_atoms": 0.077, "formation_energy_eV_per_atom": -3.742, "structure_is_from": "the Materials Project"}], "energy_above_that_mixture_meV_per_atom": -7}, "notes_on_the_results": {"notes": ["Through its 6 O, Zr shares corners with 6 Mo. Through its 4 O, each Mo shares a corner with 1 Zr. That count leaves out Rb.", "The Rb₂Mo₂O₇ in the mixture lies 6 meV per atom below a measured form, which is in space group Ama2 (COD 2015445).", "The relaxed crystal is itself among the listed phases, one from the Materials Project, and the Materials Project or the COD lists a sample in its space group.", "No moments survive from a start with parallel spins.", "The band gap is indirect, from a point near k = (0.37, 0.98, −0.34) to the zone-boundary point k = (0.5, 0.5, 0). The least direct gap lies at the zone-boundary point k = (0.5, 0.5, 0). Here k is in the reciprocal axes of the conventional cell."]}, "run_times": {"relaxation_and_ground_state": ["The learned potential PET-MAD, first guess at the structure, which DFT may not use (39 atoms): 13 s on 4 vCPUs (AMD EPYC).", "r²SCAN single point, 2 runs (39 atoms): 17 s (20 k-points, spin-polarised) and 20 s (60 k-points) on 16 vCPUs (AMD EPYC).", "r²SCAN relaxation (39 atoms, 20 k-points, 5 steps): 19 s on 16 vCPUs (AMD EPYC).", "r²SCAN single point with band energies, 2 runs (39 atoms, 20 k-points): 31 s (bands at 45 k-points) and 32 s (bands at 62 k-points) on 16 vCPUs (AMD EPYC).", "Together these used 33 vCPU-minutes."]}}